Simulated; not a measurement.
{"formula": "LaGaTe2", "space_group": "P2_1/m", "property": "spin–orbit splittings at the band edges", "method": {"name": "r²SCAN with spin–orbit coupling", "program": "dft", "known_error": "In our tests on 11 semiconductors with no atom heavier than tellurium, r²SCAN's split-off energies were typically 5% under the measured ones (in Carrier and Wei, arXiv:cond-mat/0403409), while its gaps are usually too narrow, and its spin splittings have had only one test against measurement (Sakano et al., arXiv:1205.3005)."}, "notes": ["The bands, and so the gap, were made self-consistent with spin–orbit coupling, with no atom moved.", "The crystal has an inversion, which with time reversal keeps every level twofold, so no band's spins are split.", "Coordinates of k are in the reciprocal axes of the conventional cell.", "The remaining notes are on the crystal's structure and ground state.", "The gap in r²SCAN+rVV10 is typically 20 to 30% too narrow, by our tests."], "values": {"r²SCAN_gap_without_the_coupling_eV": 1.28, "r²SCAN_gap_with_the_coupling_eV": 1.22, "valence_top_at": "near k = (0.25, 0, −0.56)", "conduction_bottom_at": "near k = (0.17, 0, 0.37)", "valence_spin_splitting_meV": 0, "valence_spin_splitting_coefficient_α_eV_Å": 0, "conduction_spin_splitting_meV": 0, "conduction_spin_splitting_coefficient_α_eV_Å": 0}, "structure": {"cell": {"a": 6.293, "b": 4.503, "c": 8.839, "beta": 110.32}, "sites": [["La", "2e", 0.1359, 0.25, 0.2919], ["Ga", "2e", 0.2663, 0.25, 0.8125], ["Te", "2e", 0.7043, 0.25, 0.4207], ["Te", "2e", 0.7241, 0.25, 0.9306]], "relaxed_in": "r²SCAN+rVV10", "starting_structure": "a calculated one from the Alexandria database"}, "ground_state": {"method": "r²SCAN+rVV10", "program": "dft", "energy_above_hull_meV_per_atom": 23, "magnetic_order": "none"}, "notes_on_the_results": {"notes": ["Without the coupling, neither edge is a threefold level that lies clear of the other bands, so no split-off energy is given."]}, "run_times": {"this_property": ["r²SCAN single point, 2 runs (8 atoms): 6 s (36 k-points) and 18 s (160 k-points) on 4 vCPUs (Intel Xeon).", "r²SCAN single point with band energies, 4 runs (8 atoms, 36 k-points): from 8 s (bands at 20 k-points) to 18 s (bands at 110 k-points) on 4 vCPUs, summing to 52 s.", "r²SCAN single point with band energies (8 atoms, 36 k-points, bands at 46 k-points): 5 s on 16 vCPUs (AMD EPYC).", "r²SCAN+SOC single point with band energies (8 atoms, 36 k-points, with a search for the band edges over many further k-points): 9 s on 16 vCPUs (AMD EPYC).", "Together these used 8.8 vCPU-minutes."]}}